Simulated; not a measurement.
{"formula": "BaP4Te2", "space_group": "Pnma", "property": "point defect", "of": {"defect": "P vacancy", "site": ["P", "4c", 0.3785, 0.25, 0.1206]}, "method": {"name": "HSE06 supercell at one k-point, with the atoms held where r²SCAN+rVV10 left them after a search in PBEsol, and corrected for its size", "program": "VASP 6.6.1, with our DFT code for the band gap and the permittivities, and pydefect 0.10.1 for the correction"}, "notes": ["Charges from +3 to −1 were calculated, in a supercell of 56 atoms whose images lie 9.6 Å apart. There, at one mean-value k-point, away from Γ, VASP relaxed 21 defect structures with PBEsol, and then, with r²SCAN+rVV10, the best at each charge that the defect held. A relaxation stops, often at its first step in the second functional, once it is predicted to gain under 4 meV more in the first or 8 meV in the second, and that gain is counted. One that runs out of steps may have up to 50 meV left. The size correction (after Kumagai and Oba) uses a static permittivity of 12.2 to 19.5 by axis. Of three sites it is on the one that is lowest at a charge of +1, by 0.28 and 1.08 eV in PBEsol. Its other charges were started only there, and on another site its levels may differ.", "Only the nearest neighbours are listed, so longer bonds may be left out.", "The remaining notes are on the crystal's structure and ground state.", "The gap in r²SCAN+rVV10 is typically 20 to 30% too narrow, by our tests."], "caution": "Some of these results are doubtful; see the notes after them.", "values": {"host_band_gap_eV": 1.7, "stable_charges": [1, -1], "further_charges_may_be_stable": true, "transition_levels": [{"charges": "+1/-1", "above_valence_band_eV": 1.09, "below_conduction_band_eV": 0.62}]}, "structure": {"cell": {"a": 16.564, "b": 6.498, "c": 7.095}, "sites": [["Ba", "4c", 0.1621, 0.25, 0.1003], ["P", "4c", 0.0967, 0.25, 0.6659], ["P", "4c", 0.3785, 0.25, 0.1206], ["P", "8d", 0.0651, 0.0063, 0.4619], ["Te", "4c", 0.2473, 0.25, 0.5952], ["Te", "4c", 0.4373, 0.25, 0.4404]], "relaxed_in": "r²SCAN+rVV10", "starting_structure": "a measured one from the Crystallography Open Database"}, "ground_state": {"method": "r²SCAN+rVV10", "program": "our DFT code", "energy_above_hull_meV_per_atom": 0, "magnetic_order": "none"}, "notes_on_the_results": {"notes": ["VASP then ran HSE06 on three of the defect's structures and on the perfect cell, with the atoms held. Those are the states that were stable in r²SCAN or might become so, and the hybrid hasn't tested any other charge. The valence-band top is the perfect cell's highest level, moved by r²SCAN's step from its k-point to the true top, and the gap of 1.7 eV is HSE06's by our DFT code. These values leave out spin–orbit coupling, which narrows the ground state's gap by 0.04 eV.", "As the Fermi level rises through the gap, the defect's charge seems to go from +1 to −1. (+1/−1) lies 1.09 eV above the valence-band top and 0.62 eV below the conduction-band bottom. It takes more than one electron at once (negative U), and there the charge 0 lies 0.12 eV higher.", "Counting from the valence-band top, the study from r²SCAN+rVV10's energies, in the same gap, has (+1/−1) at 1.02 eV.", "At a charge of +1, one Te atom nearby moves 2.0 Å, into the empty site, and then has 2 P at 2.50 Å. At a charge of −1, its 2 nearest P (at first 2.22 Å away) move by up to 0.1 Å outwards and 0.5 Å inwards, and its nearest Te (at first 2.47 Å away) moves about 0.5 Å inwards, and one P and one Te have formed a bond of 2.53 Å.", "The study in r²SCAN has these doubts, which the hybrid hasn't tested. A separate search, for the crystal's doping limits, found this defect lower, with a formation energy at the valence-band top of 3.68 eV at a charge of −2 and 5.18 eV at −3, though perhaps on another site. So a stable charge or a level may be missing or wrong here."], "on_the_method": {"known_error": "This sort of defect wasn't checked systematically, but donors' levels deeper than 0.1 eV were 0.3 eV from measured ones on average, and anion vacancies' 0.5 eV."}}, "run_times": {"this_property": ["Our DFT code, r²SCAN single point (28 atoms, 18 k-points): 19 s on 4 vCPUs (AMD EPYC).", "Our DFT code, r²SCAN single point (28 atoms, 60 k-points): 16 s on 16 vCPUs (AMD EPYC).", "Our DFT code, r²SCAN single point with band energies, 3 runs (28 atoms, 18 k-points): from 12 s (bands at 11 k-points) to 20 s (bands at 37 k-points) on 16 vCPUs, summing to 47 s.", "Our DFT code, HSE06 single point with band energies (28 atoms, 18 k-points, bands at 3 k-points): 4.2 min on 32 vCPUs (Intel Xeon).", "Our DFT code, r²SCAN single point with band energies (28 atoms, 24 k-points, bands at 4 k-points): 15 s on 16 vCPUs (Intel Xeon).", "Our DFT code, r²SCAN DFPT Γ-point phonons, permittivity and Born charges with their ground state (28 atoms, 32 k-points, further k-points of its own for the field's response): 5.5 min on 16 vCPUs (Intel Xeon).", "pydefect, finite-size charge corrections, 25 runs: 2 to 4 s each on 4 vCPUs, summing to 59 s.", "Its runs, timed or not, include those on the perfect crystal, and the semilocal search for the defect's structures."]}}